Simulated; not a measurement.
{"formula": "CuZnSe2", "space_group": "Cm", "property": "plasma frequency and Fermi velocity", "method": {"name": "r²SCAN", "program": "The DFT code and BoltzTraP2 26.3.1", "known_error": "In our tests on 28 metals, its plasma frequencies missed the measured ones by 13% in the median and were mostly too high, most of all in the magnets Fe and FeSn, at 1.7 and 2.6 times the measured."}, "notes": ["BoltzTraP2 interpolated the bands from 338 irreducible k-points. The sums over the Fermi surface are at 300 K, without spin–orbit coupling. The plasma frequency is Drude's, unscreened. All electrons are taken to have one mean free path λ, which isn't calculated. Correlations that make electrons heavier are left out."], "caution": "The crystal's structure or ground state is in some doubt; see the notes after the results.", "structure": {"cell": {"a": 13.026, "b": 3.923, "c": 6.825, "beta": 100.82}, "sites": [["Cu", "2a", 0, 0, 0], ["Cu", "2a", 0.2532, 0, 0.7565], ["Zn", "2a", 0.5025, 0, 0.5099], ["Zn", "2a", 0.7496, 0, 0.2537], ["Se", "2a", 0.1851, 0, 0.0574], ["Se", "2a", 0.4376, 0, 0.823], ["Se", "2a", 0.6938, 0, 0.5759], ["Se", "2a", 0.9403, 0, 0.3118]], "relaxed_in": "r²SCAN", "starting_structure": "a calculated one from the Alexandria database"}, "values": {"plasma_frequency_eV": 3.14, "rms_fermi_velocity_1e5_m_per_s": 3.9, "resistivity_times_mean_free_path_1e-16_ohm_m2": 20.7, "lowest_plasma_frequency_eV": 2.52, "highest_plasma_frequency_eV": 3.69, "resistivity_times_mean_free_path_along_best_axis_1e-16_ohm_m2": 15.2, "resistivity_times_mean_free_path_along_worst_axis_1e-16_ohm_m2": 29.9}, "ground_state": {"method": "r²SCAN", "program": "dft", "energy_above_hull_meV_per_atom": 48, "magnetic_order": "none"}, "notes_on_the_results": {"notes": ["The plasma frequency is 3.69 eV along b, 3.09 at 16° from a and 2.52 at 16° from the normal to the ab plane, with a root mean square of 3.14. On their own k-mesh, these sums have 0.53 states per eV and atom at the Fermi level.", "The resistivity times λ is 15.2 × 10⁻¹⁶ Ω m² along b, 21.9 at 7° from a and 29.9 at 7° from the normal to the ab plane, with a harmonic mean of 20.7.", "The remaining notes are on the crystal's structure and ground state.", "Another structure of this formula, one from Alexandria in space group R3m, lies 8 meV per atom below the crystal."]}, "run_times": {"this_property": ["r²SCAN single point with band energies, 3 runs (8 atoms, 270 k-points): from 11 s (bands at 121 k-points) to 32 s (bands at 338 k-points) on 16 vCPUs, summing to 57 s.", "BoltzTraP2, band interpolation and Boltzmann transport, 2 runs (8 atoms, 5 bands): 3 s (338 irreducible k-points) and 4 s (121 irreducible k-points) on 4 vCPUs (AMD EPYC).", "Together these used 16 vCPU-minutes."]}}